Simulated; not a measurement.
{"formula": "Ni4Co2PdSe12", "space_group": "C2/m", "property": "magnetic ground state among collinear orders", "method": {"name": "r²SCAN+rVV10", "program": "dft", "known_error": "On metals of V to Ni other than oxides and halides in our tests, it told rightly whether a magnet has a net moment or is an antiferromagnet in 82 of 96, made strong magnets' net moments 14% too large on average, and gave moments to 13 of 22 that have no magnetic order. Its competing phases and elements may have used any of our builds. Put on one zero, their energies agreed within 0.13 meV per atom in nine of ten, but about one magnetic run in fifty ended in another state."}, "structure": {"cell": {"a": 11.904, "b": 3.498, "c": 17.026, "beta": 87.68}, "sites": [["Ni", "4i", 0.313, 0, 0.5772], ["Ni", "4i", 0.46, 0, 0.1255], ["Co", "4i", 0.0594, 0, 0.2716], ["Pd", "2a", 0, 0, 0], ["Se", "4i", 0.0553, 0, 0.408], ["Se", "4i", 0.0964, 0, 0.1293], ["Se", "4i", 0.1616, 0, 0.9063], ["Se", "4i", 0.3073, 0, 0.7168], ["Se", "4i", 0.32, 0, 0.437], ["Se", "4i", 0.4317, 0, 0.2613]], "relaxed_in": "r²SCAN+rVV10", "starting_structure": "a calculated one from the Open Quantum Materials Database"}, "values": {"magnetic_order": "none", "kind_of_order_is_decided_in_this_method": true, "net_moment_μB_per_formula_unit": 0.0}, "ground_state": {"method": "r²SCAN+rVV10", "program": "dft", "energy_above_hull_meV_per_atom": 54}, "notes_on_the_results": {"notes": ["No lower state came from starting with parallel or opposed spins."]}}